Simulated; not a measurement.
{"formula": "C10H10N2O4", "space_group": "P-1", "property": "electric field gradients and quadrupole couplings", "method": {"name": "r²SCAN+rVV10", "program": "dft", "known_error": "In our tests on 74 crystals, 83 quadrupole couplings of various elements lay typically 10% from the measured ones, and within 25% four times in five, though small ones can be far off."}, "notes": ["The gradients are for atoms at rest. Vzz is the tensor's principal value of largest size. A coupling is the size of eQVzz/h, for the isotope's tabulated quadrupole moment Q (Stone, IAEA, INDC(NDS)-0833, 2021). A site's number counts its element's sites in the structure's order.", "Our tests had no ²H, and no ¹⁴N in a molecule. Where water or a CH₃, NH₃ or NH₄ group turns, a measured coupling is an average, and can be far smaller.", "The remaining notes are on the crystal's structure and ground state.", "In a crystal of molecules, the gap in r²SCAN+rVV10 was typically 35 to 45% narrower than by G₀W₀ in our tests."], "caution": "Some of these results are doubtful; see the notes after them.", "structure": {"cell": {"a": 6.74, "b": 7.699, "c": 10.388, "alpha": 76.19, "beta": 79.95, "gamma": 70.36}, "sites": [["C", "2i", 0.2034, 0.3812, 0.3728], ["C", "2i", 0.2361, 0.4839, 0.1412], ["C", "2i", 0.2466, 0.6378, 0.0291], ["C", "2i", 0.2536, 0.4732, 0.8409], ["C", "2i", 0.2548, 0.6266, 0.892], ["C", "2i", 0.2486, 0.8158, 0.0286], ["C", "2i", 0.2457, 0.9188, 0.1313], ["C", "2i", 0.2603, 0.7987, 0.8183], ["C", "2i", 0.2605, 0.8822, 0.6769], ["C", "2i", 0.2998, 0.8154, 0.463], ["H", "2i", 0.0458, 0.3678, 0.3797], ["H", "2i", 0.1496, 0.9167, 0.4338], ["H", "2i", 0.1463, 0.8787, 0.2202], ["H", "2i", 0.1895, 0.0696, 0.0935], ["H", "2i", 0.2228, 0.4269, 0.4596], ["H", "2i", 0.2262, 0.1308, 0.6959], ["H", "2i", 0.3213, 0.247, 0.3629], ["H", "2i", 0.335, 0.6905, 0.4211], ["H", "2i", 0.4266, 0.8794, 0.4313], ["H", "2i", 0.4057, 0.8846, 0.1594], ["O", "2i", 0.2299, 0.5262, 0.2597], ["O", "2i", 0.2341, 0.3325, 0.1267], ["O", "2i", 0.2563, 0.9118, 0.901], ["O", "2i", 0.2852, 0.7516, 0.6051], ["N", "2i", 0.2401, 0.0539, 0.6253], ["N", "2i", 0.2512, 0.35, 0.7962]], "relaxed_in": "r²SCAN+rVV10", "starting_structure": "a measured one from the Crystallography Open Database"}, "values": {"sites": {"C1": {"Vzz_1e21_V_per_m2": 5.15, "asymmetry": 0.02}, "C2": {"Vzz_1e21_V_per_m2": -2.98, "asymmetry": 0.99}, "C3": {"Vzz_1e21_V_per_m2": -0.73, "asymmetry": 0.17}, "C4": {"Vzz_1e21_V_per_m2": -3.32, "asymmetry": 0.03}, "C5": {"Vzz_1e21_V_per_m2": -1.17, "asymmetry": 0.07}, "C6": {"Vzz_1e21_V_per_m2": -3.99, "asymmetry": 0.27}, "C7": {"Vzz_1e21_V_per_m2": 1.48, "asymmetry": 0.4}, "C8": {"Vzz_1e21_V_per_m2": 2.77, "asymmetry": 0.87}, "C9": {"Vzz_1e21_V_per_m2": -2.59, "asymmetry": 0.39}, "C10": {"Vzz_1e21_V_per_m2": 5.06, "asymmetry": 0.07}, "H1": {"Vzz_1e21_V_per_m2": 2.73, "asymmetry": 0.08, "isotope": "2H", "quadrupole_coupling_size_MHz": 0.188, "highest_NQR_line_MHz": 0.145}, "H2": {"Vzz_1e21_V_per_m2": 2.74, "asymmetry": 0.11, "isotope": "2H", "quadrupole_coupling_size_MHz": 0.189, "highest_NQR_line_MHz": 0.147}, "H3": {"Vzz_1e21_V_per_m2": 2.81, "asymmetry": 0.04, "isotope": "2H", "quadrupole_coupling_size_MHz": 0.194, "highest_NQR_line_MHz": 0.148}, "H4": {"Vzz_1e21_V_per_m2": 2.73, "asymmetry": 0.03, "isotope": "2H", "quadrupole_coupling_size_MHz": 0.189, "highest_NQR_line_MHz": 0.143}, "H5": {"Vzz_1e21_V_per_m2": 2.82, "asymmetry": 0.09, "isotope": "2H", "quadrupole_coupling_size_MHz": 0.195, "highest_NQR_line_MHz": 0.15}, "H6": {"Vzz_1e21_V_per_m2": 3.35, "asymmetry": 0.01, "isotope": "2H", "quadrupole_coupling_size_MHz": 0.232, "highest_NQR_line_MHz": 0.175}, "H7": {"Vzz_1e21_V_per_m2": 2.81, "asymmetry": 0.08, "isotope": "2H", "quadrupole_coupling_size_MHz": 0.194, "highest_NQR_line_MHz": 0.149}, "H8": {"Vzz_1e21_V_per_m2": 2.79, "asymmetry": 0.1, "isotope": "2H", "quadrupole_coupling_size_MHz": 0.193, "highest_NQR_line_MHz": 0.149}, "H9": {"Vzz_1e21_V_per_m2": 2.66, "asymmetry": 0.1, "isotope": "2H", "quadrupole_coupling_size_MHz": 0.184, "highest_NQR_line_MHz": 0.142}, "H10": {"Vzz_1e21_V_per_m2": 2.69, "asymmetry": 0.04, "isotope": "2H", "quadrupole_coupling_size_MHz": 0.186, "highest_NQR_line_MHz": 0.141}, "O1": {"Vzz_1e21_V_per_m2": 15.4, "asymmetry": 0.41, "isotope": "17O", "quadrupole_coupling_size_MHz": 9.56, "highest_NQR_line_MHz": 2.78}, "O2": {"Vzz_1e21_V_per_m2": -14.7, "asymmetry": 0.04, "isotope": "17O", "quadrupole_coupling_size_MHz": 9.08, "highest_NQR_line_MHz": 2.72}, "O3": {"Vzz_1e21_V_per_m2": 13.5, "asymmetry": 0.01, "isotope": "17O", "quadrupole_coupling_size_MHz": 8.34, "highest_NQR_line_MHz": 2.5}, "O4": {"Vzz_1e21_V_per_m2": 16.4, "asymmetry": 0.54, "isotope": "17O", "quadrupole_coupling_size_MHz": 10.2, "highest_NQR_line_MHz": 2.9}, "N1": {"Vzz_1e21_V_per_m2": -6.7, "asymmetry": 0.02, "Vzz_axis": "at 55° to the line to its nearest atom, an H", "isotope": "14N", "quadrupole_coupling_size_MHz": 3.31, "highest_NQR_line_MHz": 2.5}, "N2": {"Vzz_1e21_V_per_m2": -7.71, "asymmetry": 0.02, "Vzz_axis": "towards a neighbouring C", "isotope": "14N", "quadrupole_coupling_size_MHz": 3.81, "highest_NQR_line_MHz": 2.88}}}, "ground_state": {"method": "r²SCAN+rVV10", "program": "dft", "energy_above_hull_meV_per_atom": 298, "magnetic_order": "none"}, "notes_on_the_results": {"notes": ["By Löwdin's projections, N1's p orbital along the axis of Vzz holds 1.61 electrons, and the two across it 1.24 each on average; N2's p orbital along the axis of Vzz holds 1.49 electrons, and the two across it 1.11 each on average. These counts move charge from anions to cations, so they compare only between sites with like neighbours, and to about 0.03 electron. In our tests such counts followed large changes of a gradient, but not always those of about 10%.", "Where the asymmetry is near 1, Vzz's sign and axis say little.", "The remaining notes are on the crystal's structure and ground state.", "Its volume ends 8% smaller than in the measured structure from which it began. The calculation leaves out thermal and zero-point expansion.", "Another structure of this formula, a measured one (COD 2218458) in space group P2_12_12_1, made of separate C₅H₅O₂N molecules, lies 125 meV per atom below the crystal."]}, "run_times": {"this_property": ["r²SCAN+rVV10 single point with electric field gradients (52 atoms, 90 k-points): 22 s on 16 vCPUs (Intel Xeon).", "r²SCAN+rVV10 single point (52 atoms, 90 k-points): 47 s on 16 vCPUs (Intel Xeon).", "Together these used 18 vCPU-minutes."]}}